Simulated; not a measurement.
{"material": "amorphous Al₆₀Hf₂₆Sr₁₄ oxide", "family": "amorphous high-κ oxides", "design": {"base": "Al", "second": "Hf", "second_percent": 26, "third": "Sr", "third_percent": 14, "fourth": null, "fourth_percent": 0, "nitrogen": 0}, "nominal_atomic_percent": {"Al": 23.44, "Hf": 10.16, "O": 60.94, "Sr": 5.47}, "method": "One cell of this glass, which learned potentials quenched from the melt and DFT then relaxed. One cell's values scatter about the glass's. Springs kept the hot anions from pairing. So fast a quench leaves more disorder than a real glass has, and the composition may really crystallise or unmix. VASP then calculated the cells in r²SCAN+rVV10 at one k-point, without spin. A cell counts as relaxed if no force is over 0.15 eV/Å. A learned potential proposes how the ions follow a strain or a field, and directions in which it slides are pinned. That can leave one cell's modulus a fifth too high. The moduli are Voigt's averages, an upper bound. Neighbours are counted within 1.32 times the cation's usual distance to its three nearest anions, and their means are over the cations. The mean bond length averages each kind of bond's median. The formation energy is from the elements' crystals and molecules, whose runs had their own cutoff and k-meshes, with no correction. The electrons' responses are plain r²SCAN's. The spectrum is of independent electrons on a finer mesh, with the empty bands raised by HSE06's shift. Tauc's line is fitted where α is 30,000 to 200,000 per cm, and no gap is given where it ends well below the cells' lowest transitions. The index is at 633 nm, from ε∞ in a finite field, with that spectrum's dispersion.", "check_against_measurements": {"summary": "Against measurements on dense films and bulk glasses of oxides and oxynitrides, this method's mean error, and its root-mean-square error in a change, were: density 1% low and 5% (45 cases); Young's modulus 18% low and 21% (29 cases); index 1% high and 3% (34 cases); dielectric constant κ 3% low and 37% (76 cases); Tauc gap 13% low and 23% (31 cases, and 1 with no value). Over amorphous materials of all sorts, they were 1% high and 2% for 50 bond lengths, and 1% high and 13% for 53 coordination numbers. No formation energy or thermal conductivity was compared.", "properties": {"density": {"bar": "met", "least_change_taken_as_resolved": "12%"}, "Young's modulus": {"bar": "missed, with an error in a change of 21% (23% among films), against a bar of 11% and 64% for predicting no change", "least_change_taken_as_resolved": "26%"}, "refractive index": {"bar": "missed, with an error in a change of 4.1% among films, against a bar of 3.5% and 19% for predicting no change", "least_change_taken_as_resolved": "7%"}, "dielectric constant κ": {"bar": "missed, with an error in a change of 37% (45% among films), against a bar of 15% and 90% for predicting no change", "least_change_taken_as_resolved": "57%"}, "Tauc gap": {"bar": "missed, with an error in a change of 23%, against a bar of 9% and 39% for predicting no change", "least_change_taken_as_resolved": "26%"}, "mean bond length": {"bar": "missed, with an error in a change of 2.7% among films, against a bar of 2% and 22% for predicting no change", "least_change_taken_as_resolved": "4%"}, "mean coordination number": {"bar": "missed, with an error in a change of 13% (15% among films), against a bar of 10% and 69% for predicting no change", "least_change_taken_as_resolved": "17%"}}}, "atoms_in_the_cell": {"Al": 24, "Hf": 11, "O": 63, "Sr": 5}, "density_g_per_cm3": 5.339, "youngs_modulus_gpa": 129.242, "mean_coordination": 5.275, "mean_bond_length_angstrom": 2.023, "formation_energy_ev_per_atom": -3.416, "static_dielectric_constant": 10.82, "refractive_index": 1.803, "tauc_gap_ev": 6.023, "bulk_modulus_gpa": 109.991, "shear_modulus_gpa": 49.55, "electronic_dielectric_constant": 3.184, "hse06_gap_between_levels_at_gamma_ev": 5.311, "failures": [], "structure_from_the_learned_potential": {"cubic_cell_side_angstrom": 10.816, "positions_angstrom": {"Al": [[10.018, 5.492, 10.082], [4.285, 8.187, 10.53], [9.541, 10.44, 1.04], [6.904, 7.236, 6.245], [6.037, 9.571, 8.381], [8.163, 8.051, 10.303], [9.092, 5.914, 2.983], [2.393, 6.17, 9.245], [1.993, 6.39, 3.575], [8.655, 9.539, 7.436], [2.641, 2.328, 0.073], [2.094, 10.236, 10.599], [3.685, 2.976, 8.408], [0.669, 3.54, 4.641], [4.291, 8.038, 7.216], [3.855, 5.312, 7.019], [8.75, 2.617, 10.666], [3.574, 2.812, 5.241], [5.756, 2.54, 0.084], [8.989, 1.82, 2.897], [7.442, 5.111, 0.825], [6.557, 4.156, 6.714], [7.23, 1.512, 8.315], [0.131, 7.905, 8.494]], "Hf": [[2.57, 9.014, 4.586], [2.129, 0.338, 6.986], [10.497, 0.565, 9.149], [4.683, 10.502, 1.743], [0.637, 3.493, 8.174], [4.284, 5.391, 1.232], [5.126, 5.922, 4.296], [1.137, 4.447, 1.488], [9.631, 5.897, 6.549], [6.23, 3.029, 3.283], [6.879, 8.089, 2.277]], "O": [[10.3, 2.617, 3.748], [3.402, 1.94, 6.905], [3.563, 4.569, 5.453], [0.255, 7.212, 6.899], [4.883, 2.019, 4.385], [2.413, 6.169, 1.866], [0.991, 5.202, 10.336], [0.057, 3.949, 6.241], [3.37, 10.197, 3.269], [2.931, 0.695, 0.721], [3.864, 6.466, 10.327], [3.14, 6.795, 7.698], [5.914, 4.256, 0.562], [1.985, 2.366, 4.694], [7.149, 2.259, 9.891], [8.573, 7.823, 6.638], [6.631, 7.303, 4.44], [5.938, 0.41, 8.004], [5.161, 6.482, 6.399], [5.015, 4.057, 7.671], [9.693, 7.248, 9.809], [8.218, 2.626, 1.571], [10.192, 5.079, 8.374], [6.14, 9.823, 2.982], [5.976, 8.732, 6.803], [1.262, 4.805, 3.594], [5.505, 1.585, 1.576], [8.707, 0.534, 8.172], [2.003, 2.369, 9.245], [5.212, 6.856, 2.33], [3.354, 7.08, 4.47], [7.245, 6.834, 0.394], [3.394, 9.42, 6.418], [0.377, 10.144, 0.278], [3.052, 3.883, 0.806], [4.59, 8.743, 8.9], [8.768, 7.636, 2.804], [1.0, 2.535, 1.077], [2.578, 4.524, 8.214], [7.396, 2.687, 7.053], [8.422, 9.156, 0.808], [1.119, 7.948, 3.593], [0.469, 1.447, 7.355], [3.02, 9.013, 0.591], [1.482, 7.665, 9.53], [9.693, 5.807, 4.6], [7.591, 8.969, 8.908], [7.634, 1.8, 4.033], [9.716, 0.193, 2.667], [10.077, 2.635, 9.348], [6.294, 4.296, 4.947], [8.423, 10.294, 5.858], [1.223, 10.336, 5.313], [9.256, 0.882, 10.742], [10.272, 9.492, 8.238], [4.656, 4.412, 2.975], [4.335, 2.383, 9.926], [10.247, 5.604, 1.599], [7.603, 5.047, 2.576], [1.84, 10.55, 8.88], [7.576, 5.596, 6.896], [5.574, 9.033, 0.615], [8.673, 4.475, 10.571]], "Sr": [[9.265, 1.713, 5.931], [9.821, 8.769, 4.647], [6.149, 0.018, 5.251], [0.651, 7.763, 1.039], [1.311, 0.925, 2.88]]}}, "structure_relaxed_by_dft": {"cubic_cell_side_angstrom": 10.806, "positions_angstrom": {"Al": [[10.004, 5.489, 10.084], [4.287, 8.172, 10.522], [9.534, 10.431, 1.045], [6.908, 7.235, 6.24], [6.022, 9.565, 8.385], [8.153, 8.048, 10.294], [9.084, 5.904, 2.977], [2.39, 6.17, 9.234], [1.993, 6.38, 3.57], [8.651, 9.54, 7.443], [2.64, 2.313, 0.072], [2.102, 10.2, 10.579], [3.681, 2.964, 8.396], [0.669, 3.541, 4.638], [4.286, 8.032, 7.201], [3.846, 5.308, 7.01], [8.739, 2.619, 10.659], [3.572, 2.806, 5.233], [5.747, 2.535, 0.084], [8.974, 1.822, 2.895], [7.427, 5.113, 0.817], [6.554, 4.151, 6.705], [7.222, 1.51, 8.309], [0.134, 7.906, 8.493]], "Hf": [[2.56, 9.0, 4.578], [2.116, 0.339, 6.967], [10.5, 0.574, 9.154], [4.676, 10.483, 1.737], [0.632, 3.497, 8.174], [4.273, 5.382, 1.231], [5.134, 5.917, 4.288], [1.136, 4.431, 1.483], [9.628, 5.894, 6.547], [6.229, 3.027, 3.26], [6.875, 8.082, 2.278]], "O": [[10.286, 2.624, 3.742], [3.398, 1.935, 6.894], [3.559, 4.563, 5.443], [0.272, 7.208, 6.897], [4.876, 2.016, 4.372], [2.408, 6.158, 1.86], [0.992, 5.189, 10.314], [0.061, 3.956, 6.236], [3.364, 10.185, 3.268], [2.936, 0.679, 0.709], [3.869, 6.453, 10.311], [3.129, 6.792, 7.684], [5.903, 4.248, 0.561], [1.976, 2.357, 4.697], [7.143, 2.249, 9.886], [8.578, 7.819, 6.648], [6.644, 7.304, 4.435], [5.924, 0.414, 8.002], [5.154, 6.482, 6.386], [5.012, 4.055, 7.66], [9.686, 7.25, 9.8], [8.19, 2.629, 1.576], [10.171, 5.081, 8.37], [6.133, 9.82, 2.979], [5.979, 8.724, 6.806], [1.266, 4.79, 3.579], [5.492, 1.587, 1.577], [8.7, 0.536, 8.172], [1.99, 2.362, 9.239], [5.206, 6.85, 2.321], [3.355, 7.071, 4.457], [7.235, 6.831, 0.39], [3.4, 9.418, 6.4], [0.381, 10.132, 0.277], [3.048, 3.864, 0.818], [4.574, 8.731, 8.89], [8.774, 7.627, 2.79], [0.998, 2.516, 1.07], [2.583, 4.516, 8.21], [7.391, 2.68, 7.044], [8.412, 9.15, 0.811], [1.114, 7.935, 3.58], [0.471, 1.455, 7.352], [3.028, 8.992, 0.611], [1.485, 7.668, 9.535], [9.691, 5.802, 4.59], [7.581, 8.964, 8.903], [7.626, 1.806, 4.037], [9.707, 0.197, 2.672], [10.058, 2.638, 9.34], [6.294, 4.292, 4.942], [8.409, 10.285, 5.859], [1.208, 10.321, 5.302], [9.259, 0.891, 10.746], [10.269, 9.493, 8.237], [4.655, 4.406, 2.973], [4.328, 2.375, 9.916], [10.226, 5.593, 1.574], [7.579, 5.057, 2.572], [1.845, 10.536, 8.864], [7.571, 5.596, 6.889], [5.579, 9.032, 0.599], [8.656, 4.468, 10.557]], "Sr": [[9.262, 1.706, 5.929], [9.808, 8.767, 4.642], [6.143, 0.032, 5.249], [0.637, 7.753, 1.055], [1.311, 0.917, 2.883]]}}, "run_times": ["melt and quench on the learned potential PET-MAD-S 1.6 (with VASP's single points, to correct its pressure), 6 runs (97 to 103 atoms): 5,842 to 9,343 s each on 4 vCPUs (AMD EPYC).", "r²SCAN+rVV10 relaxation in VASP, 6 runs (97 to 103 atoms): 279 to 1,542 s each on 16 vCPUs (AMD EPYC, Intel Xeon).", "r²SCAN response to a field in VASP, 4 runs (100 to 103 atoms): 1,468 to 1,722 s each on 16 vCPUs (AMD EPYC).", "r²SCAN+rVV10 force constants in VASP, 4 runs (100 to 103 atoms): 645 to 1,757 s each on 16 vCPUs (AMD EPYC).", "r²SCAN+rVV10 elastic constants in VASP, 6 runs (97 to 103 atoms): 614 to 2,223 s each on 16 vCPUs (AMD EPYC, Intel Xeon).", "HSE06 levels in VASP, 4 runs (100 to 103 atoms): 107 to 239 s each on 16 vCPUs (AMD EPYC, Intel Xeon).", "r²SCAN optical spectrum in VASP, 4 runs (100 to 103 atoms): 445 to 890 s each on 16 vCPUs (AMD EPYC)."]}